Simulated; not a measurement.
{"film": "amorphous SiOCN with 11% H", "guest": "Zn", "charge": "0", "method": "Plane-wave PAW DFT in our DFT code, at Γ, in fixed periodic cells with one added atom of the guest. Many starts were proposed by a learned potential, and r²SCAN found every structure here, with a cutoff of 330 eV, coarse grids and a held total spin. Energies are single points at those structures, with a free spin and the program's search for lower electronic states, in r²SCAN, r²SCAN+rVV10 and PBEsol at 570 eV, and in HSE06 and DD-PBE0 at 510 eV. (The cutoffs are smooth, and the program's warnings quote their upper ends, 10% higher.) Another method may prefer another site, spin or path than r²SCAN's. DD-PBE0 is PBE0 with 1/ε∞ of exact exchange, here 0.36. A full shell with a wide gap was tested for a magnetic state only in r²SCAN. There is no spin–orbit coupling, and no thermal or zero-point term. A cell's highest filled and lowest empty Kohn–Sham levels are given where they lie at the guest, shifted for its images, which can put them outside the gap.", "cells": "The film is modelled by 5 periodic cells, with no surface, which were chosen from 12 for a low energy and a wide gap. Each was built from chosen groups, with no dangling bond, by Wooten, Winer and Weaire's bond switching on our own rough springs, at a chosen 2.25 g/cm³, so its chemistry is assumed, and a deposited film has more defects. The learned potential PET-MAD-S 1.6 then relaxed each, with or without a brief anneal, and kept whichever of 40 or more local disturbances lowered it, and r²SCAN+rVV10 relaxed it to zero stress. This record uses 3 of them.", "check_against_measurements": "This film and charge haven't been checked. In the method's main check, which it missed, singly charged ions' barriers in SiO₂ and As₂Se₃ were about a quarter too low. Six looser comparisons were from 56% too low to 31% too high, and four disputed or doubtful measurements were missed by factors of 2 to 9.", "known_errors": "Cells' barriers scatter by a median 21% of their mean. A missed chain leaves a barrier too high, and a missed site too low. Searched twice as hard from another seed, 11 barriers under 2.8 eV moved by a mean of 7% (37% at worst). Higher ones are usually too high: 11 moved by a mean of 12% (39% at worst), mostly downwards. The RPA, at r²SCAN's structures, differed from 113 full shells' barriers by a mean of 4%, and VASP's r²SCAN from 14 barriers by 1%. In cells four times as large, 9 barriers at charge +1 moved by a mean of 1.4%, and 3 other saddles weren't found again. Real films have rarer and deeper traps, and other defects, than a few small cells do.", "film_alone": {"atoms_in_a_cell": {"Si": 40, "O": 40, "N": 18, "C": 10, "H": 14}, "density_g_per_cm3": 2.35, "r²SCAN_permittivity_at_Γ_as_a_median_of_three_cells": {"static": 4.79, "optical": 2.75}, "gap_at_Γ_eV": {"r²SCAN": 4.75, "r²SCAN+rVV10": 4.66, "PBEsol": 4.15, "HSE06": 5.63, "DD-PBE0": 7.36}}, "definitions": "A cell's barrier is the highest top on the lowest chain of hops found that takes the guest from its lowest site to a site at least 10 Å away, and counts from the lowest site. The search, in r²SCAN, pulled the guest from the low sites in many directions, ran elastic bands between some of them, converged the saddles that mattered, and relaxed to both sides of each. The other methods were run only at the first site and r²SCAN's one or two highest tops, so they can miss their own highest. It's that atom's own barrier, with no field and no other defect. The charge is the whole cell's, and the barrier has no correction for its images. The film's strain energy is that of its atoms as they stand, with the guest taken away, over the untouched film. Its lasting change compares the last site with the first, each emptied and relaxed. Two of the film's atoms count as bonded up to 0.33 Å over their covalent radii's sum, unless both are Si, Ge, B or P and they share two or more N, O or C neighbours. A bond is listed as broken or made only if their distance also changes by over 0.5 Å, and a metal's contacts with metals, Si or Ge aren't listed.", "this_charge's_mean_energy_over_the_stablest_at_mid-gap_eV": {"r²SCAN": 0.0, "HSE06": 0.0}, "mean_barrier_eV": {"r²SCAN+rVV10": 2.69, "PBEsol": 2.56, "HSE06": 2.77, "DD-PBE0": 2.88}, "methods_spread_percent_of_r²SCAN's": 12, "methods_agree_on_the_cells'_order": true, "rates": {"about": "log₁₀ of the rate a second of such a move, from each method's mean barrier, with an assumed prefactor of 10¹³ a second, no field, and the film and the charge unchanged. An error of 0.2 eV is 1.5 powers of ten at 400 °C.", "100 °C": {"r²SCAN": -23.6, "r²SCAN+rVV10": -23.3, "PBEsol": -21.6, "HSE06": -24.4, "DD-PBE0": -25.9, "r²SCAN's_slowest_and_fastest_cells": [-33.0, -17.9]}, "400 °C": {"r²SCAN": -7.3, "r²SCAN+rVV10": -7.1, "PBEsol": -6.2, "HSE06": -7.7, "DD-PBE0": -8.6, "r²SCAN's_slowest_and_fastest_cells": [-12.5, -4.1]}}, "by_cell": {"cell 1": {"search": "114 pulls and 17 bands met 59 sites and 4 converged saddles, in 4,655 force calls, of which the last 3,652 gained little or nothing.", "barrier_eV": {"r²SCAN+rVV10": 2.41, "PBEsol": 2.35, "HSE06": 2.49, "DD-PBE0": 2.54}, "r²SCAN": {"lowest_site": {"film's_bonds_changed": {"broken": {"N–H": 1}}, "neighbours_Å": "H 1.49, N 1.83", "guest's_Bader_charge_e": 0.9, "cell's_moment_μB": 0, "film's_strain_energy_eV": 5.0, "atoms_within_3.6_Å_of_the_guest_xyz": "H 0.97 -1.12 -0.02; N -1.29 1.29 0.12; Si -1.14 2.59 1.22; O 1.76 0.66 -2.52; Si -2.79 1.33 -0.73; H 1.39 -0.97 2.74; H 0.02 0.06 3.23; O 0.39 3.14 1.17; H -2.56 -0.80 -2.06"}, "highest_top": {"distance_from_the_lowest_site_Å": 7.2, "film's_bonds_changed_since_then": "none", "neighbours_Å": "H 1.48, O 1.86", "guest's_Bader_charge_e": 0.97, "cell's_moment_μB": 0, "lowest_empty_level": {"over_the_film's_valence_edge_eV": 4.35, "share_on_the_guest": 0.32}, "film's_strain_energy_eV": 6.24, "atoms_within_3.6_Å_of_the_guest_xyz": "H -0.51 -1.00 0.96; O 0.43 1.24 -1.32; H -0.05 0.42 2.63; N 2.41 1.38 0.62; H 0.36 -2.21 -1.80; Si 2.07 1.72 -1.03; H 1.87 1.96 1.26; Si -0.06 1.63 -2.91; N 0.04 1.32 3.09; O -0.23 3.23 0.99; O 2.87 0.62 -1.87; O -1.15 0.53 -3.31; Si -0.91 2.54 2.33"}, "hops": [{"top_eV": 2.41, "neighbours_at_the_top_Å": "H 1.47, N 2.01, O 2.33", "next_site_eV": 2.0, "neighbours_there_Å": "H 1.51, N 2.03, N 2.23", "guest_moves_Å": 6.9, "film's_largest_move_Å": 5.2, "lesser_sites_passed": 1}, {"neighbours_at_the_top_Å": "H 1.48, O 1.86", "next_site_eV": 0.0, "neighbours_there_Å": "H 1.49, N 1.83", "guest_moves_Å": 6.9, "film's_largest_move_Å": 5.2, "lesser_sites_passed": 1}], "film's_bonds_changed_at_the_end": "none", "lasting_change_in_the_film_eV": 0.0}}, "cell 2": {"search": "111 pulls and 19 bands met 48 sites and 6 converged saddles, in 5,457 force calls, of which the last 3,886 gained little or nothing.", "barrier_eV": {"r²SCAN": 2.28, "r²SCAN+rVV10": 2.27, "PBEsol": 1.99, "HSE06": 2.36, "DD-PBE0": 2.46}, "r²SCAN": {"lowest_site": {"film's_bonds_changed": {"broken": {"N–H": 1}}, "neighbours_Å": "H 1.53, N 1.91, N 2.39", "guest's_Bader_charge_e": 0.95, "cell's_moment_μB": 0, "film's_strain_energy_eV": 5.52, "atoms_within_3.6_Å_of_the_guest_xyz": "H -0.17 1.41 -0.55; N -0.28 -1.85 -0.35; N 1.31 0.59 1.91; H 2.11 1.09 1.51; H 1.64 1.51 -1.72; Si -1.24 -2.12 -1.72; O 0.87 -2.08 1.97; Si 0.35 -3.01 0.76; O -1.10 0.91 2.90; Si 1.75 -0.96 2.64; Si 0.34 1.63 2.94; N -0.55 -1.31 -3.13; H 2.64 -1.28 -2.08; N 2.50 1.32 -2.23"}, "highest_top": {"distance_from_the_lowest_site_Å": 0.9, "film's_bonds_changed_since_then": "none", "neighbours_Å": "H 1.53, N 2.00", "guest's_Bader_charge_e": 0.6, "cell's_moment_μB": 0, "film's_strain_energy_eV": 3.94, "atoms_within_3.6_Å_of_the_guest_xyz": "H -0.56 -0.96 -1.04; N 0.91 0.19 1.77; H 1.12 0.79 -2.00; H 1.77 0.73 1.69; O 0.20 -2.38 1.50; N -0.80 -2.64 -0.85; Si -0.24 1.12 2.76; Si 1.18 -1.49 2.35; O -1.63 0.32 2.60; N 1.98 0.71 -2.54; O 2.65 2.28 -0.58; Si -0.18 -3.53 0.40"}, "hops": [{"top_eV": 2.28, "neighbours_at_the_top_Å": "H 1.53, N 2.00", "next_site_eV": 0.44, "neighbours_there_Å": "none (the nearest is H at 2.89)", "guest_moves_Å": 2.1, "film's_largest_move_Å": 2.5}, {"top_eV": 1.73, "neighbours_at_the_top_Å": "none (the nearest is H at 2.17)", "next_site_eV": 0.86, "neighbours_there_Å": "none (the nearest is H at 2.47)", "guest_moves_Å": 7.6, "film's_largest_move_Å": 0.1, "lesser_sites_passed": 1}, {"top_eV": 1.59, "neighbours_at_the_top_Å": "H 2.08, N 2.48", "next_site_eV": 0.44, "neighbours_there_Å": "none (the nearest is H at 2.89)", "guest_moves_Å": 5.5, "film's_largest_move_Å": 0.1}], "film's_bonds_changed_at_the_end": {"made": {"N–H": 1}}, "lasting_change_in_the_film_eV": 0.0}}, "cell 3": {"search": "4 paths that a learned potential proposed, 578 pulls (22 of them drawing together atoms of the film that had lost a bond) and 60 bands met 100 sites and 39 converged saddles, in 22,138 force calls, until nothing was left to try.", "barrier_eV": {"r²SCAN": 3.41, "r²SCAN+rVV10": 3.38, "PBEsol": 3.36, "HSE06": 3.45, "DD-PBE0": 3.64}, "r²SCAN": {"lowest_site": {"film's_bonds_changed": {"broken": {"Si–C": 1}}, "neighbours_Å": "C 1.92, Si 2.28, O 2.42", "guest's_Bader_charge_e": 0.61, "cell's_moment_μB": 0, "highest_filled_level": {"over_the_film's_valence_edge_eV": 0.39, "share_on_the_guest": 0.2}, "film's_strain_energy_eV": 2.46}, "highest_top": {"distance_from_the_lowest_site_Å": 3.3, "film's_bonds_changed_since_then": "none", "neighbours_Å": "C 2.23", "guest's_Bader_charge_e": 0.36, "cell's_moment_μB": 0.0, "guest's_Hirshfeld_moment_μB": 0.43, "highest_filled_level": {"over_the_film's_valence_edge_eV": 1.84, "share_on_the_guest": 0.51}, "lowest_empty_level": {"over_the_film's_valence_edge_eV": 3.55, "share_on_the_guest": 0.42}, "film's_strain_energy_eV": 2.03, "atoms_within_3.6_Å_of_the_guest_xyz": "C 0.02 2.23 0.02; H 0.49 2.16 0.99; H -1.06 2.30 0.05; O 0.86 1.22 -2.53; O -2.78 -1.07 0.42; Si 1.18 2.42 -1.43; O 0.42 -1.36 -3.02; H 0.02 -0.60 3.29; O 2.60 2.26 -0.63"}, "hops": [{"top_eV": 2.19, "neighbours_at_the_top_Å": "H 1.79, Si 2.29", "next_site_eV": 0.0, "neighbours_there_Å": "C 1.92, Si 2.28, O 2.42", "guest_moves_Å": 0.0, "film's_largest_move_Å": 1.8}, {"top_eV": 3.41, "neighbours_at_the_top_Å": "C 2.23", "next_site_eV": 1.79, "neighbours_there_Å": "none (the nearest is H at 2.94)", "guest_moves_Å": 4.5, "film's_largest_move_Å": 2.8, "lesser_sites_passed": 1}, {"top_eV": 2.27, "neighbours_at_the_top_Å": "none (the nearest is H at 2.24)", "next_site_eV": 2.0, "neighbours_there_Å": "none (the nearest is H at 2.44)", "guest_moves_Å": 7.2, "film's_largest_move_Å": 0.3}], "film's_bonds_changed_at_the_end": {"made": {"Si–C": 1}}, "lasting_change_in_the_film_eV": 0.0}}}, "doubts": ["Some of these results are doubtful; see the notes after them."], "notes_on_the_results": {"doubts": ["In cell 1 the guest leaves the film damaged, so a lower way probably exists, which may be a collective one.", "At the highest top in cell 3, in DD-PBE0, much of the spin lies in the film, away from the guest.", "At the highest top in cell 3, the state in r²SCAN, r²SCAN+rVV10, HSE06 and DD-PBE0 has opposite spins on different atoms, but the structure was found without spin."]}, "run_times": ["further relaxations at one charge, in r²SCAN at the searches' cutoff, in our DFT code, 3 runs (123 atoms): 1,101 to 1,297 s each on 8 vCPUs (AMD EPYC 9755).", "a stretch of the search for hops, in r²SCAN at the searches' cutoff, in our DFT code, 7 runs (123 atoms): 5,700 to 8,628 s each on 16 vCPUs (AMD EPYC, Intel Xeon).", "single points in r²SCAN, with the search for lower states, in our DFT code, 7 runs (122 to 123 atoms): 45 to 964 s each on 8 vCPUs (AMD EPYC, AMD EPYC 9755, Intel Xeon).", "single points in r²SCAN, then r²SCAN+rVV10, then PBEsol, with the search for lower states, in our DFT code, 7 runs (123 atoms): 70 to 510 s each on 8 vCPUs (AMD EPYC, AMD EPYC 9755, Intel Xeon).", "single points in HSE06, then DD-PBE0, with the search for lower states, in our DFT code, 7 runs (123 atoms): 17 to 27 s each on one H100.", "relaxations of the film with the guest taken out, in r²SCAN at the searches' cutoff, in our DFT code, 3 runs (122 atoms): 170 to 285 s each on 4 vCPUs (AMD EPYC, AMD EPYC 9755).", "bands that could complete a lower chain, in r²SCAN at the searches' cutoff, in our DFT code, 2 runs (123 atoms): 84 to 90 s each on one H100.", "searches for saddles and their ends with a learned potential, and not DFT, 2 runs (123 atoms): 539 to 557 s each on one shared H100.", "saddles from proposed paths, in r²SCAN at the searches' cutoff, in our DFT code (123 atoms): 1,015 s on 8 vCPUs (AMD EPYC).", "a stretch of the search for hops, in r²SCAN at the searches' cutoff, in our DFT code (123 atoms): 369 s on one H100."]}